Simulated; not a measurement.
{"formula": "NdCrO3", "space_group": "Pnma", "property": "effective masses", "method": {"name": "r²SCAN+U without spin–orbit coupling or phonons, as the bare bands' conductivity masses, averaged over each edge's carriers at 300 K", "program": "Our DFT code and BoltzTraP2 26.3.1"}, "notes": ["A carrier's mass is the harmonic mean over directions.", "The distance to the next band is the least at one k-point, among the states within 0.1 eV of the edge.", "Real 4f levels, which are left out, can lie within the gap, and then take the place of a band edge.", "The moments are held in their order, which a real crystal may have lost at 300 K. Another order, even of nearly the same energy, can halve or double a heavy mass.", "These masses can depend strongly on the U, and with the same U two codes differed by a quarter in one of our tests. Real carriers in such a crystal may hop as small polarons, which are left out.", "Coordinates of k are in the reciprocal axes of the conventional cell.", "The remaining notes are on the crystal's structure and ground state.", "Nd is calculated as trivalent, with its 4f electrons held in the core, so their moment and levels are left out. Its PAW file is pslibrary's, regenerated with an added f projector that was set by agreement with VASP.", "In our tests on oxides, the gap in r²SCAN with a U missed measured ones by 0.5 eV on average, and was about as often too wide as too narrow.", "r²SCAN+U can choose the wrong magnetic order, or give one to a crystal that really has none."], "caution": "Some of these results are doubtful; see the notes after them.", "values": {"electron_mass_mₑ": 1.1, "electron_masses_by_direction_mₑ": {"along b": 0.89, "along c": 1.3, "along a": 1.3}, "electron_density_of_states_mass_mₑ": 3.2, "effective_density_of_conduction_states_at_300_K_per_cm3": 1.4e+20, "conduction_bottom_at": "Γ", "distance_to_the_next_conduction_band_of_its_spin_eV": 0.0, "hole_mass_mₑ": 4.0, "hole_masses_by_direction_mₑ": {"along a": 3.6, "along b": 4.0, "along c": 4.5}, "hole_density_of_states_mass_mₑ": 7.3, "effective_density_of_valence_states_at_300_K_per_cm3": 4.9e+20, "valence_top_at": "zone-boundary point k = (0.5, 0, 0.5)", "distance_to_the_next_valence_band_of_its_spin_eV": 0.0}, "structure": {"cell": {"a": 5.517, "b": 7.714, "c": 5.428}, "sites": [["Nd", "4c", 0.0456, 0.25, 0.4895], ["Cr", "4a", 0, 0, 0], ["O", "4c", 0.4816, 0.25, 0.5805], ["O", "8d", 0.2113, 0.543, 0.7105]], "relaxed_in": "r²SCAN+U (U = 1 eV on Cr)", "starting_structure": "a measured one from the Crystallography Open Database"}, "ground_state": {"method": "r²SCAN+U", "program": "our DFT code", "energy_above_hull_meV_per_atom": 0, "magnetic_order_without_4f_moments": "antiferromagnetic"}, "notes_on_the_results": {"notes": ["Two bands of one spin meet at the valence top."], "on_the_method": {"known_error": "We have no test on magnets or on bands as narrow as its holes', whose masses depend strongly on the functional and the U, and whose real carriers often hop as small polarons."}}, "run_times": {"this_property": ["Our DFT code, r²SCAN+U single point with band energies, 6 runs (20 atoms, 180 k-points, spin-polarised): from 25 s (bands at 46 k-points) to 54 s (bands at 320 k-points) on 16 vCPUs (AMD EPYC), summing to 3.9 min.", "BoltzTraP2, band interpolation and Boltzmann transport (20 atoms, 18 bands, 642 irreducible k-points): 43 s on 4 vCPUs (AMD EPYC).", "Together these used 66 vCPU-minutes."]}}